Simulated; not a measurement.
{"formula": "Ca5Si2P", "space_group": "I4/mcm", "property": "Bader charges", "method": {"name": "r²SCAN, with Bader's analysis of the density", "program": "our DFT code", "known_error": "In our tests on over 100 crystals, our DFT code's and VASP's mean charges of an element differed by 0.01 e in the median, and by about 0.3 e at most, in perchlorates, where our DFT code's match a calculation with all the electrons."}, "notes": ["A Bader charge is not an oxidation state: in a salt it's usually smaller, and in an alloy it also counts how the atoms share the space.", "Our own script averages the atoms' charges, and gives any maximum of the density on a bond between two like atoms of a non-metal or metalloid to those atoms.", "Electrons between the atoms, as in an electride, count as an atom's unless the density has a maximum there."], "caution": "The crystal's structure or ground state is in some doubt; see the notes after the results.", "values": {"mean_charges_e": {"Ca": 1.3, "Si": -1.96, "P": -2.24}, "mean_basin_volumes_Å3": {"Ca": 16.0, "Si": 37.0, "P": 45.0}, "electrons_outside_the_atoms_per_formula_unit": 0.37}, "structure": {"cell": {"a": 7.583, "c": 14.312}, "sites": [["Ca", "4c", 0, 0, 0], ["Ca", "16l", 0.1741, 0.6741, 0.1447], ["Si", "8h", 0.3859, 0.8859, 0], ["P", "4a", 0, 0, 0.25]], "relaxed_in": "r²SCAN", "starting_structure": "a calculated one from the Alexandria database"}, "ground_state": {"method": "r²SCAN", "program": "our DFT code", "energy_above_hull_meV_per_atom": 33, "magnetic_order": "ferromagnetic", "kind_of_order_is_decided_in_this_method": false}, "notes_on_the_results": {"notes": ["The density has maxima away from the nuclei, whose 0.37 electrons per formula unit belong to no atom.", "The basins leave out 3% of the cell, where the density is under 0.001 electrons per bohr³ or belongs to no atom.", "The remaining notes are on the crystal's structure and ground state.", "The magnetic order is undecided, since a rougher run with opposed spins, which are slight within the atomic spheres, ended near or below parallel spins and wasn't followed up. DFT often gives a metal weak moments that the real one lacks, so this one's may not be real."]}, "run_times": {"this_property": ["Our DFT code, r²SCAN single point with Bader charges (16 atoms, 245 k-points, spin-polarised): 31 s on 16 vCPUs (AMD EPYC)."]}}